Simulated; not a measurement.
{"series": "XPS lines: the O vacancy in a stack of amorphous HfO₂ on amorphous InGa₃Zn₂O₈, by its depth at interface 1, amorphous InGa₃Zn₂O₈ under amorphous HfO₂", "what_changes": "its depth. The atom with the hole differs too, as each member says", "about": "These values are gathered from the members' own records, and the series may have further members that aren't given here. A pair of members is compared in the methods that have both. The methods disagree on it if two put it in opposite orders, each by more than any stated margin, and it's otherwise too close to tell if one is within that margin. Signs are counted likewise. A percentage is null where the mean size is within the margin. Agreement between methods doesn't show that they're right.", "quantities": [{"quantity": "the change that the defect makes in an atom's O 1s binding energy, in eV, with the defect in charge +2", "methods_and_checks": ["XPS binding energies by ΔSCF in VASP 6.6.1, with plane waves to 420 eV and PAW potentials, in the screened hybrid HSE06, the meta-GGA r²SCAN and the GGA PBEsol, each self-consistent. A binding energy is the total energy with one core electron taken from one atom, less the ground state's, with the atoms held. The valence electrons relax about the hole. The hole is spherical and has no spin, and the other core electrons are frozen, so there are no multiplets, spin–orbit splittings, satellites or widths. The structures were relaxed beforehand in our DFT code's HSE06. The runs have the one k-point (¼, ¼, ¼). The electron leaves the cell, and the hole's periodic images are removed by this study's own solution of Komsa and Pasquarello's model, with the layers' calculated optical permittivities. That leaves a lone hole at its nearest interface, with the thick layer on each side going on for ever, and with any layer of under 8.5 Å between them as it is. No layer has free carriers. The defect has the lowest form that a search found near its site, from starts that were built by rule or proposed by learned potentials. It's named as it was built, and its bonds show what it became. Only a few of the added and near atoms have a hole. Most near ones were picked for a bond to an added atom or for the largest change of their potential in our DFT code, so they aren't typical. Each charge has the spin that a search for lower electronic states found in our DFT code, and keeps it with the hole. Of the charges that stayed at the defect, those given are up to three that HSE06 has lowest as the Fermi level crosses the upper half of the gap of amorphous InGa₃Zn₂O₈, with the one at its top, and the neutral one of a bare O vacancy. None under −4 was tried, and those over +4 only for some impurities and added protons. The defect's own images are removed by that model too, with static permittivities, and its cell is lined up with the clean stack at the far atoms. Each binding energy is calculated as a difference from the same line in a gas, and put on an absolute scale by the measured O 1s at 539.9 eV in H₂O (as given in Huang, J. Chem. Theory Comput., 20, 7990, 2024). A shift uses no measured value. The valence edge of amorphous InGa₃Zn₂O₈ is its bulk's, at the layer's middle in the clean stack, in each functional's own bands, and a crystal's includes spin–orbit coupling. Its distance from this cell's last filled level is our DFT code's, with r²SCAN's for PBEsol. A measurement from the Fermi level is higher by that level's height over the edge. Against measurements, this study's HSE06 values (r²SCAN's at metals) were off on average by 0.32 eV (28.4%) in 55 shifts of atoms at interfaces or defects (with the right sign in 50 of the 51 of 0.3 eV or more), 0.33 eV (12.1%) in 16 shifts between layers (with the right sign in 16 of the 16 of 0.3 eV or more) and 0.42 eV (42% of a typical shift of 1 eV) in 38 lines counted from another element's or from a metal's Fermi level. Our marks are 25% with nine right signs in ten for each of the first two groups, and 0.5 eV for the third. By those, the first misses. Without GeO₂'s values, whose miss led us to change Ge's PAW file, the first group was 0.29 eV (26.6%) off, and the first misses. 49 more measured values have no calculated one. A measured peak's assignment to a bonding is itself often inferred, and some were measured on another shell, as Ga's and Ge's 3d. Of the shifts in the first two groups, O's 12 were 0.50 eV (32.1%) off. As a test of the frozen core, HSE06's shifts between gas molecules were set against all-electron ΔSCF in PySCF: O 1s was, on average over 15 shifts, 0.02 eV (1%) off. Each value is one atom's, in one small model, and atoms of one bonding differ by a few tenths of an eV in a glass. The core is frozen but for the hole."], "members": [{"member": "a vacancy of O (built at O95), 4.1 Å into the amorphous InGa₃Zn₂O₈ from interface 1: O105, 2.3 Å from the defect's centre, with bonds to two Ga, one In and one Zn", "note": "With the defect in charge +2, O227 lies 1.4 Å from its own site in the clean stack; 11 bonds beyond the defect's own atoms have formed or broken, so the changes include a rearrangement of the stack. Going by the potential at this atom in our DFT code's HSE06, a cell of twice the area would add -0.16 eV to its line.", "HSE06": 1.07, "r²SCAN": 1.02, "PBEsol": 0.92}, {"member": "a vacancy of O (built at O95), 4.1 Å into the amorphous InGa₃Zn₂O₈ from interface 1: O227, 2.5 Å from the defect's centre, with bonds to one Ga, one In and one Zn", "note": "With the defect in charge +2, O227 lies 1.4 Å from its own site in the clean stack; 11 bonds beyond the defect's own atoms have formed or broken, so the changes include a rearrangement of the stack.", "HSE06": 1.08, "r²SCAN": 1.02, "PBEsol": 0.94}, {"member": "a vacancy of O (built at O210), 1.1 Å into the amorphous HfO₂ from interface 1: O136, 3.6 Å from the defect's centre, with bonds to three Hf and one Zn", "note": "With the defect in charge +2, 16 bonds beyond the defect's own atoms have formed or broken, so the changes include a rearrangement of the stack.", "HSE06": 0.7, "PBEsol": 0.6}, {"member": "a vacancy of O (built at O210), 1.1 Å into the amorphous HfO₂ from interface 1: O229, 2.6 Å from the defect's centre, with bonds to three Hf", "note": "With the defect in charge +2, 16 bonds beyond the defect's own atoms have formed or broken, so the changes include a rearrangement of the stack."}, {"member": "a vacancy of O (built at O210), 1.1 Å into the amorphous HfO₂ from interface 1: O85, 5.0 Å from the defect's centre, with bonds to two Zn, one Ga and one Hf", "note": "With the defect in charge +2, 16 bonds beyond the defect's own atoms have formed or broken, so the changes include a rearrangement of the stack."}, {"member": "a vacancy of O (built at O221), 5.8 Å into the amorphous HfO₂ from interface 1: O139, 4.0 Å from the defect's centre, with bonds to three Hf", "HSE06": 0.54, "r²SCAN": 0.5}, {"member": "a vacancy of O (built at O221), 5.8 Å into the amorphous HfO₂ from interface 1: O254, 2.1 Å from the defect's centre, with bonds to three Hf", "HSE06": 0.6, "r²SCAN": 0.57}, {"member": "a vacancy of O (built at O221), 5.8 Å into the amorphous HfO₂ from interface 1: O73, 4.7 Å from the defect's centre, with bonds to three Hf and one Zn", "HSE06": 0.97, "r²SCAN": 0.91, "PBEsol": 0.86}]}, {"quantity": "the change that the defect makes in an atom's O 1s binding energy, in eV, with the defect in charge 0", "methods_and_checks": ["XPS binding energies by ΔSCF in VASP 6.6.1, with plane waves to 420 eV and PAW potentials, in the screened hybrid HSE06, the meta-GGA r²SCAN and the GGA PBEsol, each self-consistent. A binding energy is the total energy with one core electron taken from one atom, less the ground state's, with the atoms held. The valence electrons relax about the hole. The hole is spherical and has no spin, and the other core electrons are frozen, so there are no multiplets, spin–orbit splittings, satellites or widths. The structures were relaxed beforehand in our DFT code's HSE06. The runs have the one k-point (¼, ¼, ¼). The electron leaves the cell, and the hole's periodic images are removed by this study's own solution of Komsa and Pasquarello's model, with the layers' calculated optical permittivities. That leaves a lone hole at its nearest interface, with the thick layer on each side going on for ever, and with any layer of under 8.5 Å between them as it is. No layer has free carriers. The defect has the lowest form that a search found near its site, from starts that were built by rule or proposed by learned potentials. It's named as it was built, and its bonds show what it became. Only a few of the added and near atoms have a hole. Most near ones were picked for a bond to an added atom or for the largest change of their potential in our DFT code, so they aren't typical. Each charge has the spin that a search for lower electronic states found in our DFT code, and keeps it with the hole. Of the charges that stayed at the defect, those given are up to three that HSE06 has lowest as the Fermi level crosses the upper half of the gap of amorphous InGa₃Zn₂O₈, with the one at its top, and the neutral one of a bare O vacancy. None under −4 was tried, and those over +4 only for some impurities and added protons. The defect's own images are removed by that model too, with static permittivities, and its cell is lined up with the clean stack at the far atoms. Each binding energy is calculated as a difference from the same line in a gas, and put on an absolute scale by the measured O 1s at 539.9 eV in H₂O (as given in Huang, J. Chem. Theory Comput., 20, 7990, 2024). A shift uses no measured value. The valence edge of amorphous InGa₃Zn₂O₈ is its bulk's, at the layer's middle in the clean stack, in each functional's own bands, and a crystal's includes spin–orbit coupling. Its distance from this cell's last filled level is our DFT code's, with r²SCAN's for PBEsol. A measurement from the Fermi level is higher by that level's height over the edge. Against measurements, this study's HSE06 values (r²SCAN's at metals) were off on average by 0.32 eV (28.4%) in 55 shifts of atoms at interfaces or defects (with the right sign in 50 of the 51 of 0.3 eV or more), 0.33 eV (12.1%) in 16 shifts between layers (with the right sign in 16 of the 16 of 0.3 eV or more) and 0.42 eV (42% of a typical shift of 1 eV) in 38 lines counted from another element's or from a metal's Fermi level. Our marks are 25% with nine right signs in ten for each of the first two groups, and 0.5 eV for the third. By those, the first misses. Without GeO₂'s values, whose miss led us to change Ge's PAW file, the first group was 0.29 eV (26.6%) off, and the first misses. 49 more measured values have no calculated one. A measured peak's assignment to a bonding is itself often inferred, and some were measured on another shell, as Ga's and Ge's 3d. Of the shifts in the first two groups, O's 12 were 0.50 eV (32.1%) off. As a test of the frozen core, HSE06's shifts between gas molecules were set against all-electron ΔSCF in PySCF: O 1s was, on average over 15 shifts, 0.02 eV (1%) off. Each value is one atom's, in one small model, and atoms of one bonding differ by a few tenths of an eV in a glass. The core is frozen but for the hole."], "members": [{"member": "a vacancy of O (built at O95), 4.1 Å into the amorphous InGa₃Zn₂O₈ from interface 1: O105, 2.4 Å from the defect's centre, with bonds to two Ga, one In and one Zn", "note": "With the defect in charge 0, 8 bonds beyond the defect's own atoms have formed or broken, so the changes include a rearrangement of the stack.", "HSE06": 0.13, "r²SCAN": 0.13, "PBEsol": 0.14}, {"member": "a vacancy of O (built at O95), 4.1 Å into the amorphous InGa₃Zn₂O₈ from interface 1: O227, 3.7 Å from the defect's centre, with bonds to two Ga and one In", "note": "With the defect in charge 0, 8 bonds beyond the defect's own atoms have formed or broken, so the changes include a rearrangement of the stack.", "HSE06": -0.43, "r²SCAN": -0.4, "PBEsol": -0.35}, {"member": "a vacancy of O (built at O210), 1.1 Å into the amorphous HfO₂ from interface 1: O136, 3.5 Å from the defect's centre, with bonds to two Hf and one Zn", "HSE06": -0.11, "r²SCAN": -0.1}, {"member": "a vacancy of O (built at O210), 1.1 Å into the amorphous HfO₂ from interface 1: O229, 2.4 Å from the defect's centre, with bonds to three Hf", "HSE06": 0.09, "r²SCAN": 0.1}, {"member": "a vacancy of O (built at O210), 1.1 Å into the amorphous HfO₂ from interface 1: O85, 5.3 Å from the defect's centre, with bonds to two Zn and one Ga", "HSE06": 0.01, "r²SCAN": 0.02, "PBEsol": 0.04}], "agreement": {"margin": 0.1, "all methods": {"on_each_member's_sign": {"agree": 2, "disagree": 0, "too_close_to_tell": 3}, "on_each_pair's_order": {"agree": 7, "disagree": 0, "too_close_to_tell": 3}}, "r²SCAN against HSE06": {"on_each_member's_sign": {"agree": 2, "disagree": 0, "too_close_to_tell": 3}, "on_each_pair's_order": {"agree": 8, "disagree": 0, "too_close_to_tell": 2}, "mean_difference": 0.012, "mean_absolute_difference_as_percent_of_the_mean_size": 7.8, "mean_absolute_difference_in_changes_between_members_as_percent_of_their_mean_size": 4.5}, "PBEsol against HSE06": {"on_each_member's_sign": {"agree": 2, "disagree": 0, "too_close_to_tell": 1}, "on_each_pair's_order": {"agree": 2, "disagree": 0, "too_close_to_tell": 1}, "mean_difference": 0.04, "mean_absolute_difference_as_percent_of_the_mean_size": 21.1, "mean_absolute_difference_in_changes_between_members_as_percent_of_their_mean_size": 12.5}}}, {"quantity": "the change that the defect makes in an atom's Hf 4f binding energy, in eV, with the defect in charge +2", "methods_and_checks": ["XPS binding energies by ΔSCF in VASP 6.6.1, with plane waves to 420 eV and PAW potentials, in the screened hybrid HSE06, the meta-GGA r²SCAN and the GGA PBEsol, each self-consistent. A binding energy is the total energy with one core electron taken from one atom, less the ground state's, with the atoms held. The valence electrons relax about the hole. The hole is spherical and has no spin, and the other core electrons are frozen, so there are no multiplets, spin–orbit splittings, satellites or widths. The structures were relaxed beforehand in our DFT code's HSE06. The runs have the one k-point (¼, ¼, ¼). The electron leaves the cell, and the hole's periodic images are removed by this study's own solution of Komsa and Pasquarello's model, with the layers' calculated optical permittivities. That leaves a lone hole at its nearest interface, with the thick layer on each side going on for ever, and with any layer of under 8.5 Å between them as it is. No layer has free carriers. The defect has the lowest form that a search found near its site, from starts that were built by rule or proposed by learned potentials. It's named as it was built, and its bonds show what it became. Only a few of the added and near atoms have a hole. Most near ones were picked for a bond to an added atom or for the largest change of their potential in our DFT code, so they aren't typical. Each charge has the spin that a search for lower electronic states found in our DFT code, and keeps it with the hole. Of the charges that stayed at the defect, those given are up to three that HSE06 has lowest as the Fermi level crosses the upper half of the gap of amorphous InGa₃Zn₂O₈, with the one at its top, and the neutral one of a bare O vacancy. None under −4 was tried, and those over +4 only for some impurities and added protons. The defect's own images are removed by that model too, with static permittivities, and its cell is lined up with the clean stack at the far atoms. Each binding energy is calculated as a difference from the same line in a gas. A shift uses no measured value. The valence edge of amorphous InGa₃Zn₂O₈ is its bulk's, at the layer's middle in the clean stack, in each functional's own bands, and a crystal's includes spin–orbit coupling. Its distance from this cell's last filled level is our DFT code's, with r²SCAN's for PBEsol. A measurement from the Fermi level is higher by that level's height over the edge. Against measurements, this study's HSE06 values (r²SCAN's at metals) were off on average by 0.32 eV (28.4%) in 55 shifts of atoms at interfaces or defects (with the right sign in 50 of the 51 of 0.3 eV or more), 0.33 eV (12.1%) in 16 shifts between layers (with the right sign in 16 of the 16 of 0.3 eV or more) and 0.42 eV (42% of a typical shift of 1 eV) in 38 lines counted from another element's or from a metal's Fermi level. Our marks are 25% with nine right signs in ten for each of the first two groups, and 0.5 eV for the third. By those, the first misses. Without GeO₂'s values, whose miss led us to change Ge's PAW file, the first group was 0.29 eV (26.6%) off, and the first misses. 49 more measured values have no calculated one. A measured peak's assignment to a bonding is itself often inferred, and some were measured on another shell, as Ga's and Ge's 3d. As a test of the frozen core, HSE06's shifts between gas molecules were set against all-electron ΔSCF in PySCF: Hf 4f was, on average over 3 shifts, 0.29 eV (21%) too large. Each value is one atom's, in one small model, and atoms of one bonding differ by a few tenths of an eV in a glass. The core is frozen but for the hole."], "members": [{"member": "a vacancy of O (built at O210), 1.1 Å into the amorphous HfO₂ from interface 1: Hf173, 3.0 Å from the defect's centre, with bonds to seven O", "note": "With the defect in charge +2, 16 bonds beyond the defect's own atoms have formed or broken, so the changes include a rearrangement of the stack."}, {"member": "a vacancy of O (built at O221), 5.8 Å into the amorphous HfO₂ from interface 1: Hf167, 2.2 Å from the defect's centre, with bonds to six O", "HSE06": 0.59, "PBEsol": 0.49}]}]}